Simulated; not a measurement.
{"formula": "Hg7P4Br6", "space_group": "P2_1/c", "property": "band gap", "method": {"name": "HSE06, without phonons or spin–orbit coupling, but for the values that name the coupling", "program": "dft", "known_error": "In our tests on 150 semiconductors to which it gave 1 to 4 eV, HSE06 missed the measured gap by 0.3 eV on average, and was up to about 1 eV too narrow in ionic ones."}, "notes": ["HSE06's band edges were sought on its k-mesh, at points where the ground state's bands lie at or near their edges, and where its own levels pointed to a narrower gap. So a place that symmetry doesn't fix is usually taken from those bands, and is only rough.", "The change that spin–orbit coupling makes to the gap is from HSE06 made self-consistent with it.", "Coordinates of k are in the reciprocal axes of the conventional cell."], "values": {"band_gap_eV": 2.41, "gap_type": "indirect", "valence_top_at": "near k = (0.54, 0.08, −0.28)", "conduction_bottom_at": "near k = (0.24, 0, −0.02)", "least_direct_gap_eV": 2.58, "least_direct_gap_at": "near k = (0.28, 0, −0.03)", "band_gap_with_spin_orbit_eV": 2.41, "least_direct_gap_with_spin_orbit_eV": 2.55}, "structure": {"cell": {"a": 6.066, "b": 19.859, "c": 7.593, "beta": 104.43}, "sites": [["Hg", "2a", 0, 0, 0], ["Hg", "4e", 0.0897, 0.2347, 0.1842], ["Hg", "4e", 0.226, 0.5853, 0.9883], ["Hg", "4e", 0.4939, 0.6373, 0.5812], ["P", "4e", 0.1244, 0.1775, 0.9115], ["P", "4e", 0.1452, 0.6021, 0.6633], ["Br", "4e", 0.1863, 0.11, 0.4197], ["Br", "4e", 0.3613, 0.712, 0.1999], ["Br", "4e", 0.4012, 0.5194, 0.2803]], "relaxed_in": "r²SCAN+rVV10", "starting_structure": "a calculated one from the Materials Project"}, "ground_state": {"method": "r²SCAN+rVV10", "program": "dft", "energy_above_hull_meV_per_atom": 0, "band_gap_eV": 1.9, "band_gap_with_spin_orbit_eV": 1.89, "magnetic_order": "none"}, "run_times": {"this_property": ["HSE06 single point with band energies, 2 runs (34 atoms): 36 s (6 k-points, bands at 3 k-points) and 58 s (10 k-points, bands at 9 k-points) on 32 vCPUs (AMD EPYC).", "HSE06+SOC single point with band energies (34 atoms, 6 k-points, bands at 3 k-points): 5.2 min on 32 vCPUs (AMD EPYC).", "Together these used 3.6 vCPU-hours."]}}